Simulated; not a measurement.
{"formula": "In2MoO6", "space_group": "P4_2/mnm", "property": "point defect", "of": {"defect": "Mg on In's site"}, "method": {"name": "HSE06 supercell at one k-point, with the atoms held where r²SCAN left them after a search in PBEsol, and corrected for its size", "program": "VASP 6.6.1, with our DFT code for the band gap and the permittivities, and pydefect 0.10.1 for the correction", "known_error": "Only two deep acceptors' levels were checked, which were 0.06 and 0.13 eV deeper than measured; it binds localised holes less deeply than our study in r²SCAN, by up to 2 eV in the widest gaps."}, "notes": ["Charges from +1 to −1 were calculated, in a supercell of 72 atoms whose images lie 9.6 Å apart. There, at one mean-value k-point, away from Γ, VASP relaxed nine defect structures with PBEsol, and then, with r²SCAN, the best at each charge that the defect held. A relaxation stops, often at its first step in the second functional, once it is predicted to gain under 4 meV more in the first or 8 meV in the second, and that gain is counted. One that runs out of steps may have up to 50 meV left. The size correction (after Kumagai and Oba) uses a static permittivity of 38 to 40 by axis.", "Only the nearest neighbours are listed, so longer bonds may be left out.", "The remaining notes are on the crystal's structure and ground state.", "The gap in r²SCAN is typically 20 to 30% too narrow, by our tests."], "caution": "Some of these results are doubtful; see the notes after them.", "values": {"host_band_gap_eV": 2.32, "stable_charges": [0, -1], "further_charges_may_be_stable": true, "transition_levels": [{"charges": "0/-1", "above_valence_band_eV": 0.88, "below_conduction_band_eV": 1.44}]}, "structure": {"cell": {"a": 4.815, "c": 9.549}, "sites": [["In", "4e", 0, 0, 0.3354], ["Mo", "2a", 0, 0, 0], ["O", "4f", 0.2827, 0.2827, 0], ["O", "8j", 0.3118, 0.3118, 0.3505]], "relaxed_in": "r²SCAN", "starting_structure": "a calculated one from the Alexandria database"}, "ground_state": {"method": "r²SCAN", "program": "our DFT code", "energy_above_hull_meV_per_atom": 79, "magnetic_order": "none"}, "notes_on_the_results": {"notes": ["VASP then ran HSE06 on two of the defect's structures and on the perfect cell, with the atoms held. Those are the states that were stable in r²SCAN or might become so, and the hybrid hasn't tested any other charge. The valence-band top is the perfect cell's highest level, moved by r²SCAN's step from its k-point to the true top, and the gap of 2.3 eV is HSE06's by our DFT code.", "As the Fermi level rises through the gap, the defect's charge goes from 0 to −1. (0/−1) lies 0.88 eV above the valence-band top and 1.44 eV below the conduction-band bottom. No positive state was found to be stable in the gap (but no starting structure put a second hole into the first one's distortion).", "Counting from the valence-band top, the study from r²SCAN's energies, in the same gap, has (0/−1) at 0.75 eV. That study's energy at a charge of 0 isn't plain r²SCAN's, whose self-interaction tends to spread a carrier. The trapped hole's energy is taken from its orbital, as calculated in the same structure without that carrier.", "At a charge of −1, it has 6 O at 2.08 to 2.16 Å, where In had 6 O at 2.13 to 2.19 Å. At a charge of 0, with one unpaired electron and 80% of the atoms' spin on one O, it has 6 O at 2.07 to 2.17 Å, where In had 6 O at 2.13 to 2.19 Å.", "At a charge of 0, HSE06 leaves a force of 1.0 eV/Å, net of any in the perfect cell, on an atom, so that state might gain up to some tenths of an eV by relaxing. With self-interaction taken out, the study in r²SCAN traps a hole 0.75 eV from the valence-band top, at a charge of 0. Methods can differ by half an eV or more on such a carrier, even on one structure."]}, "run_times": {"this_property": ["Our DFT code, r²SCAN single point (18 atoms, 75 k-points): 8 s on 4 vCPUs (Intel Xeon 6975P-C).", "Our DFT code, HSE06 single point (18 atoms, 64 k-points): 39 s on 16 vCPUs (AMD EPYC).", "Our DFT code, r²SCAN single point with band energies (18 atoms, 108 k-points, bands at 4 k-points): 12 s on 4 vCPUs (AMD EPYC).", "Our DFT code, r²SCAN DFPT Γ-point phonons, permittivity and Born charges with their ground state (18 atoms, 100 k-points, further k-points of its own for the field's response): 76 s on 16 vCPUs (AMD EPYC).", "pydefect, finite-size charge corrections, 17 runs: 2 to 3 s each on 4 vCPUs (Intel Xeon), summing to 35 s.", "Its runs, timed or not, include those on the perfect crystal, and the semilocal search for the defect's structures."]}}